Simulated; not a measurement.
{"material": "amorphous SiO₂/largely crystalline HfO₂ with an oxide layer of 75% Zr and 25% B", "family": "dipole layers between amorphous silica and largely crystalline hafnia", "design": {"dopant": "B", "codopant": "Zr", "share": 75}, "added_cations_1e14_per_cm2": {"B": 1.81, "Zr": 5.44}, "method": "Learned potentials made this structure. NEP89 quenched the two films, and PET-MAD relaxed them, and then, with every mass set to 25 u, melted the middle of the stack at 5000 K, held it at 3200 K for 4.5 ps, cooled it to 1400 K in 9 ps and then to 100 K, and relaxed it. r²SCAN at 500 eV (PAW, Γ point, dipole correction) then relaxed it for up to 12 steps, towards 0.12 eV/Å. Atoms tagged 0 stayed where the potentials put them, and those tagged 2 moved as one body. The undoped stacks' and crystalline oxides' values were calculated beforehand in the DFT code, with the same PAW files. A threshold shift is the vacuum step of a blank, which is the same stack with a layer of HfO₂, less this stack's.", "check_against_measurements": "This method missed its check: for six elements, differences between mean shifts were 0.32 V off, where 0.25 was allowed and predicting no change gives 0.44. That supports a large change's direction, and not its size. The other quantities are unchecked. No measured shift was compared for B. No measured shift was compared for Zr.", "limits": "There is no silicon channel, gate metal or fixed charge, and the layer was put at the interface by hand. The potentials have no explicit long-range electrostatics. PET-MAD's energies favour large dipoles more than r²SCAN's do, so it probably exaggerates differences between layers. The slab's free faces can set its gap. The melt's height is fixed by an assumed volume for each oxide, which the added thickness mostly repeats.", "note": "This is one small glass. Its step scatters from glass to glass by 0.6 to 1.2 V, depending on the layer, so only the mean of many is a prediction. A state's shares are as the DFT code divides it among the atoms, and another division would give other shares.", "zero_of_the_shifts": "The blank only adds HfO₂ to HfO₂, which should shift nothing, yet its vacuum step lies 0.26 ± 0.05 V from that of the stack with no layer, for an unknown cause. So the zero of these shifts is unsure by about that much, and those from the blank were mostly more negative than the measured ones. This layer's mean shift is negative from the blank and positive from the stack with no layer, so the calculation doesn't show which way it moves a threshold.", "threshold_shift_of_all_cells_V": {"mean": -0.106, "standard_error": 0.074, "cells": 128, "mean_from_the_stack_with_no_layer": 0.158}, "r2SCAN": {"vacuum_step_hafnia_less_silica_eV": 0.316, "slab_gap_eV": 3.61, "highest_filled_state_shares": {"Si": 0.0, "O": 0.94, "Hf": 0.05, "Zr": 0.0, "B": 0.0}, "lowest_empty_state_shares": {"Si": 0.39, "O": 0.61, "Hf": 0.0, "Zr": 0.0, "B": 0.0}, "threshold_shift_V": -0.937, "largest_force_left_eV_per_angstrom": 0.248, "dopants": {"B": {"effective_coordination_number": 2.97, "oxygen_bond_angstrom": 1.357, "share_of_its_oxygens_on_Si": 0.33, "share_of_its_oxygens_on_Hf": 0.33}, "Zr": {"effective_coordination_number": 4.95, "oxygen_bond_angstrom": 2.073, "share_of_its_oxygens_on_Si": 0.26, "share_of_its_oxygens_on_Hf": 0.57}}, "Si_O_Si_bridges": 43, "oxygens_on_one_Si": 9, "O_O_bonds": 0}, "structure_from_the_learned_potentials": {"cell_angstrom": [10.5, 10.5, 29.0], "elements": "Si O O Si Si O O O O Si O O O Si O Si O Si O O O O Si O Si Si Si Si O O Si O O O Si Si Si Si O O O O Si O O O Si O O O O O O O O Si O O O O O O O O O Si O Si O Si O Si O O O Hf O O Hf O Hf Hf Hf O O Hf Hf O Hf O O O Hf O Hf O O O O O Hf Hf O O Hf O Hf O O O O O O Hf Hf O O Hf O O O O O Hf O Hf O O O Hf O Hf O O O Hf Hf O O Hf O O O O Zr Zr O O O O O O Zr O O Zr O B O O O O B Zr O Zr O", "tags": "01111010111010101101110001110011001101001000010100111111110111100010000121221121212121122221121111212221221111211112212212112222221221121211212111111111111111111111111", "positions_angstrom": [[6.169, 8.598, 8.408], [0.207, 2.19, 12.202], [9.999, 3.096, 9.777], [7.922, 0.401, 11.055], [8.134, 4.172, 12.817], [3.147, 6.063, 6.649], [1.404, 7.256, 11.393], [7.966, 6.501, 5.906], [5.106, 8.313, 9.614], [7.237, 7.95, 11.681], [8.904, 5.053, 16.6], [3.481, 0.656, 8.069], [6.756, 4.398, 11.931], [1.668, 5.991, 7.339], [6.007, 6.886, 11.557], [1.436, 3.488, 6.04], [5.238, 1.03, 13.098], [5.24, 1.439, 11.588], [7.749, 8.847, 8.6], [8.373, 2.626, 13.322], [4.725, 0.439, 10.164], [10.48, 8.516, 9.498], [9.06, 3.06, 6.386], [9.16, 4.525, 7.03], [2.323, 1.757, 8.256], [0.114, 3.506, 11.251], [5.44, 5.406, 11.985], [1.427, 7.831, 9.877], [2.502, 4.258, 5.027], [5.231, 5.897, 5.249], [8.967, 7.931, 9.281], [5.884, 5.132, 16.473], [0.892, 1.212, 8.778], [1.892, 6.64, 8.819], [4.028, 9.295, 10.309], [9.586, 1.539, 13.187], [6.396, 6.218, 6.393], [1.344, 7.399, 13.046], [6.425, 4.864, 7.33], [9.197, 1.808, 7.419], [7.878, 4.892, 14.238], [5.918, 7.503, 7.249], [6.14, 3.351, 6.753], [2.119, 2.193, 6.704], [5.834, 2.175, 7.823], [2.999, 2.959, 9.178], [3.899, 4.96, 5.676], [2.563, 9.009, 9.705], [10.445, 3.09, 5.445], [4.702, 3.563, 6.004], [0.878, 6.079, 13.864], [4.86, 5.464, 13.498], [9.491, 4.504, 11.923], [4.089, 2.548, 11.425], [3.905, 9.317, 11.869], [3.209, 3.684, 10.661], [4.229, 4.962, 10.905], [8.896, 0.696, 9.77], [7.493, 2.953, 5.871], [1.674, 4.024, 11.126], [8.445, 7.407, 10.733], [7.059, 9.502, 11.12], [9.808, 7.458, 15.862], [9.209, 6.753, 8.237], [0.376, 6.528, 6.419], [5.028, 0.92, 8.487], [8.025, 1.85, 15.963], [9.854, 1.72, 8.902], [5.696, 10.062, 7.987], [9.309, 6.097, 6.789], [1.32, 4.409, 7.4], [3.792, 9.026, 13.47], [7.381, 10.156, 22.155], [5.542, 1.085, 19.729], [2.127, 2.42, 23.921], [5.631, 3.792, 22.446], [7.834, 8.388, 18.16], [0.285, 8.69, 18.424], [3.883, 6.375, 23.548], [5.616, 6.254, 20.105], [2.131, 3.79, 22.448], [3.943, 2.186, 19.872], [9.13, 9.042, 22.448], [0.169, 0.814, 18.158], [5.634, 5.23, 23.972], [7.269, 2.046, 19.75], [0.431, 7.313, 19.89], [7.379, 7.63, 21.964], [0.383, 6.377, 23.548], [0.378, 7.629, 21.964], [9.131, 7.671, 23.921], [6.722, 7.826, 15.47], [10.354, 9.347, 15.211], [5.632, 10.48, 23.971], [2.281, 4.868, 18.537], [0.421, 8.658, 13.442], [9.208, 6.228, 20.091], [9.224, 3.479, 20.242], [2.128, 7.67, 23.923], [0.434, 3.324, 18.116], [2.13, 9.041, 22.45], [7.382, 6.376, 23.548], [3.876, 7.629, 21.965], [7.369, 3.454, 18.199], [0.381, 1.127, 23.546], [0.381, 10.154, 22.158], [0.387, 2.124, 19.795], [5.679, 8.711, 20.322], [2.077, 8.812, 20.293], [3.611, 8.824, 18.209], [0.377, 2.378, 21.962], [7.422, 5.966, 18.422], [0.228, 3.502, 15.338], [9.186, 4.766, 18.685], [7.302, 7.446, 19.929], [9.131, 10.48, 23.972], [3.874, 2.378, 21.962], [5.598, 4.869, 18.637], [0.382, 4.906, 22.159], [2.132, 10.479, 23.972], [2.302, 1.017, 19.519], [5.628, 2.422, 23.917], [3.945, 6.057, 18.309], [3.945, 7.594, 19.772], [2.134, 5.228, 23.973], [3.881, 1.128, 23.546], [9.128, 2.422, 23.917], [3.881, 4.905, 22.158], [5.628, 7.671, 23.92], [9.131, 3.792, 22.446], [0.424, 5.876, 18.146], [7.382, 1.128, 23.544], [3.88, 10.154, 22.158], [9.065, 0.978, 20.087], [2.057, 3.53, 20.249], [5.63, 9.042, 22.447], [1.983, 9.839, 18.351], [7.376, 2.381, 21.961], [5.702, 3.565, 20.3], [9.125, 9.948, 18.71], [9.132, 5.23, 23.972], [9.067, 8.774, 20.375], [7.382, 4.907, 22.156], [2.386, 5.118, 16.327], [4.156, 4.675, 15.189], [7.996, 7.025, 16.664], [5.39, 2.934, 15.392], [10.291, 0.904, 14.507], [1.282, 9.951, 16.328], [7.534, 8.054, 13.273], [6.764, 1.576, 11.0], [2.864, 7.703, 13.591], [0.723, 1.851, 16.338], [3.946, 3.511, 18.347], [7.588, 0.73, 18.029], [7.305, 3.727, 15.868], [5.301, 8.681, 13.876], [6.503, 8.176, 14.2], [8.842, 0.331, 12.38], [3.163, 3.314, 14.128], [2.167, 6.272, 20.013], [8.825, 10.136, 16.417], [8.065, 0.762, 16.739], [0.434, 5.41, 15.705], [2.632, 1.751, 16.319], [3.931, 1.637, 14.676], [3.206, 10.28, 14.245]]}, "structure_after_r2SCAN": {"cell_angstrom": [10.5, 10.5, 29.0], "elements": "Si O O Si Si O O O O Si O O O Si O Si O Si O O O O Si O Si Si Si Si O O Si O O O Si Si Si Si O O O O Si O O O Si O O O O O O O O Si O O O O O O O O O Si O Si O Si O Si O O O Hf O O Hf O Hf Hf Hf O O Hf Hf O Hf O O O Hf O Hf O O O O O Hf Hf O O Hf O Hf O O O O O O Hf Hf O O Hf O O O O O Hf O Hf O O O Hf O Hf O O O Hf Hf O O Hf O O O O Zr Zr O O O O O O Zr O O Zr O B O O O O B Zr O Zr O", "tags": "01111010111010101101110001110011001101001000010100111111110111100010000121221121212121122221121111212221221111211112212212112222221221121211212111111111111111111111111", "positions_angstrom": [[6.169, 8.598, 8.408], [0.273, 2.229, 11.993], [10.027, 3.156, 9.658], [7.952, 0.396, 11.073], [8.234, 4.249, 12.637], [3.147, 6.063, 6.649], [1.493, 7.247, 11.268], [7.966, 6.501, 5.906], [5.124, 8.346, 9.645], [7.343, 7.914, 11.656], [9.108, 5.187, 16.33], [3.481, 0.656, 8.069], [6.865, 4.35, 11.72], [1.668, 5.991, 7.339], [6.156, 6.815, 11.451], [1.436, 3.488, 6.04], [5.285, 1.004, 13.081], [5.267, 1.462, 11.591], [7.749, 8.847, 8.6], [8.503, 2.723, 13.181], [4.737, 0.471, 10.154], [10.524, 8.572, 9.394], [9.06, 3.06, 6.386], [9.16, 4.525, 7.03], [2.323, 1.757, 8.256], [0.193, 3.584, 11.106], [5.545, 5.339, 11.823], [1.462, 7.887, 9.801], [2.502, 4.258, 5.027], [5.231, 5.897, 5.249], [9.011, 7.965, 9.246], [6.034, 5.173, 16.22], [0.892, 1.212, 8.778], [1.892, 6.64, 8.819], [4.03, 9.34, 10.31], [9.705, 1.629, 13.056], [6.396, 6.218, 6.393], [1.471, 7.425, 12.897], [6.425, 4.864, 7.33], [9.197, 1.808, 7.419], [7.943, 5.017, 14.014], [5.918, 7.503, 7.249], [6.14, 3.351, 6.753], [2.119, 2.193, 6.704], [5.834, 2.175, 7.823], [3.054, 2.946, 9.134], [3.899, 4.96, 5.676], [2.596, 9.058, 9.636], [10.445, 3.09, 5.445], [4.702, 3.563, 6.004], [0.928, 6.129, 13.674], [4.894, 5.24, 13.304], [9.592, 4.596, 11.766], [4.136, 2.59, 11.418], [3.818, 9.426, 11.863], [3.286, 3.707, 10.587], [4.348, 4.957, 10.708], [8.916, 0.706, 9.779], [7.493, 2.953, 5.871], [1.755, 4.09, 11.019], [8.57, 7.436, 10.706], [7.129, 9.481, 11.14], [9.961, 7.591, 15.614], [9.209, 6.753, 8.237], [0.376, 6.528, 6.419], [5.028, 0.92, 8.487], [8.406, 2.017, 15.751], [9.854, 1.72, 8.902], [5.696, 10.062, 7.987], [9.309, 6.097, 6.789], [1.32, 4.409, 7.4], [3.959, 8.907, 13.41], [7.645, 10.319, 21.857], [5.763, 1.261, 19.374], [2.391, 2.583, 23.623], [5.896, 3.955, 22.148], [8.103, 8.532, 17.882], [0.577, 8.917, 18.154], [4.147, 6.538, 23.25], [5.856, 6.417, 19.835], [2.395, 3.953, 22.15], [4.162, 2.343, 19.578], [9.394, 9.205, 22.15], [0.366, 1.011, 17.823], [5.898, 5.393, 23.674], [7.507, 2.191, 19.474], [0.699, 7.521, 19.594], [7.644, 7.793, 21.666], [0.647, 6.54, 23.25], [0.642, 7.792, 21.666], [9.395, 7.834, 23.624], [6.73, 8.043, 15.386], [10.491, 9.459, 14.936], [5.897, 10.643, 23.673], [2.513, 5.025, 18.294], [0.65, 8.771, 13.203], [9.462, 6.403, 19.779], [9.482, 3.647, 19.951], [2.392, 7.833, 23.626], [0.747, 3.49, 17.84], [2.394, 9.204, 22.152], [7.647, 6.54, 23.25], [4.14, 7.792, 21.667], [7.621, 3.608, 17.932], [0.645, 1.29, 23.248], [0.645, 10.318, 21.86], [0.636, 2.274, 19.52], [5.939, 8.885, 20.01], [2.366, 8.978, 19.988], [3.881, 9.021, 17.885], [0.641, 2.541, 21.664], [7.632, 6.119, 18.13], [0.472, 3.613, 15.123], [9.423, 4.942, 18.424], [7.528, 7.607, 19.647], [9.395, 10.643, 23.674], [4.138, 2.541, 21.664], [5.813, 5.032, 18.386], [0.647, 5.069, 21.861], [2.396, 10.642, 23.674], [2.489, 1.176, 19.332], [5.892, 2.585, 23.619], [4.175, 6.225, 18.044], [4.178, 7.793, 19.468], [2.398, 5.392, 23.675], [4.146, 1.291, 23.248], [9.392, 2.585, 23.62], [4.145, 5.068, 21.86], [5.893, 7.834, 23.622], [9.395, 3.955, 22.148], [0.666, 6.043, 17.829], [7.646, 1.291, 23.247], [4.144, 10.317, 21.86], [9.328, 1.134, 19.806], [2.325, 3.705, 19.968], [5.894, 9.205, 22.149], [2.294, 10.091, 17.965], [7.641, 2.544, 21.663], [5.938, 3.714, 20.006], [9.391, 10.089, 18.433], [9.396, 5.393, 23.674], [9.328, 8.934, 20.08], [7.646, 5.07, 21.858], [2.614, 5.177, 16.083], [4.328, 4.536, 15.09], [8.168, 7.181, 16.4], [5.684, 2.845, 15.326], [10.524, 1.046, 14.319], [1.417, 10.008, 16.014], [7.749, 7.969, 13.23], [6.788, 1.556, 10.99], [3.005, 7.604, 13.458], [1.035, 1.972, 16.097], [4.177, 3.667, 18.03], [7.835, 0.886, 17.764], [7.54, 3.818, 15.685], [5.494, 8.458, 13.438], [6.645, 8.155, 14.064], [8.9, 0.372, 12.382], [3.249, 2.944, 14.386], [2.394, 6.442, 19.736], [8.977, 10.239, 16.126], [8.334, 0.908, 16.489], [0.621, 5.512, 15.541], [2.932, 1.395, 16.59], [4.265, 1.399, 14.918], [3.621, 10.022, 14.469]]}, "run_times": ["melt and quench of 2 cells with the learned potential PET-MAD, 64 runs (167 atoms): 2,121 to 6,222 s each on 4 vCPUs (AMD EPYC, Intel Xeon).", "r²SCAN relaxation, 128 runs (167 atoms): 126 to 1,137 s each on 16 vCPUs (AMD EPYC, Intel Xeon).", "HSE06 single point, 4 runs (167 atoms): 639 to 1,405 s each on 16 vCPUs (AMD EPYC, Intel Xeon)."]}